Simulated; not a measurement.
{"formula": "AgInBr5", "space_group": "C2/c", "property": "electric field gradients and quadrupole couplings", "method": {"name": "r²SCAN+rVV10", "program": "dft", "known_error": "In our tests on 74 crystals, none a known magnet or with a U, 83 quadrupole couplings lay typically 10% from the measured ones, but small ones can be far off, and in four salts with nearly degenerate d orbitals Fe's Mössbauer splittings were mostly 1.6 to 3 times too large."}, "notes": ["The gradients are for atoms at rest. Vzz is the tensor's principal value of largest size. A coupling is the size of eQVzz/h, for the isotope's tabulated quadrupole moment Q (Stone, IAEA, INDC(NDS)-0833, 2021). A site's number counts its element's sites in the structure's order.", "Spin–orbit coupling is left out, which can move the gradients at and beside In. In our tests it moved some heavy elements' by next to nothing, and Bi's in Bi₂Se₃ by over half.", "The gradients are those of the magnetic state, whose order, uneven filling of the orbitals or slight distortion can give a site a gradient or an asymmetry that the structure's symmetry forbids. Where it makes a site's atoms differ, the largest is given. An NQR line leaves out the hyperfine field of that order, which would split it.", "The remaining notes are on the crystal's structure and ground state.", "Without a U, r²SCAN+rVV10 can turn an insulating oxide or halide with moments into a metal.", "r²SCAN+rVV10 can give a metal moments that are too large, or that the real one lacks, and can choose the wrong order."], "caution": "Some of these results are doubtful; see the notes after them.", "values": {"sites": {"Ag": {"Vzz_1e21_V_per_m2": 6.85, "asymmetry": 0.96}, "In": {"Vzz_1e21_V_per_m2": 7.82, "asymmetry": 0.46, "isotope": "115In", "quadrupole_coupling_size_MHz": 146, "highest_NQR_line_MHz": 23.9}, "Br1": {"Vzz_1e21_V_per_m2": 47.5, "asymmetry": 0.44, "Vzz_axis": "along c", "isotope": "79Br", "quadrupole_coupling_size_MHz": 354, "highest_NQR_line_MHz": 183}, "Br2": {"Vzz_1e21_V_per_m2": -36.0, "asymmetry": 0.63, "Vzz_axis": "at 88° to its shortest bond (to In)", "isotope": "79Br", "quadrupole_coupling_size_MHz": 269, "highest_NQR_line_MHz": 143}, "Br3": {"Vzz_1e21_V_per_m2": 35.7, "asymmetry": 0.27, "Vzz_axis": "towards a neighbouring In", "isotope": "79Br", "quadrupole_coupling_size_MHz": 267, "highest_NQR_line_MHz": 135}}}, "structure": {"cell": {"a": 7.169, "b": 12.953, "c": 9.486, "beta": 107.14}, "sites": [["Ag", "4a", 0, 0, 0], ["In", "4e", 0, 0.2651, 0.25], ["Br", "4e", 0, 0.9144, 0.25], ["Br", "8f", 0.2235, 0.1535, 0.145], ["Br", "8f", 0.1344, 0.3848, 0.4658]], "relaxed_in": "r²SCAN+rVV10", "starting_structure": "a calculated one from the Alexandria database"}, "ground_state": {"method": "r²SCAN+rVV10", "program": "dft", "energy_above_hull_meV_per_atom": 74, "magnetic_order": "antiferromagnetic"}, "notes_on_the_results": {"notes": ["By Löwdin's projections, Br1's p orbital along the axis of Vzz holds 1.55 electrons, and the two across it 1.91 each on average; Br2's p orbital along the axis of Vzz holds 1.94 electrons, and the two across it 1.67 each on average; Br3's p orbital along the axis of Vzz holds 1.58 electrons, and the two across it 1.90 each on average. These counts move charge from anions to cations, so they compare only between sites with like neighbours, and to about 0.03 electron. In our tests such counts followed large changes of a gradient, but not always those of about 10%.", "At Ag and In, a coarser mesh of k-points may change the gradient by up to a quarter, or by 0.04 × 10²¹ V/m² where it is small.", "Where the asymmetry is near 1, Vzz's sign and axis say little.", "The remaining notes are on the crystal's structure and ground state.", "The crystal's relaxation moved far from the starting structure.", "The crystal's strongest bonds, judged by their lengths, formed chains before its relaxation, and now form a three-dimensional network."]}, "run_times": {"this_property": ["r²SCAN+rVV10 single point with electric field gradients, 2 runs (28 atoms, spin-polarised): 72 s (120 k-points) and 73 s (72 k-points) on 16 vCPUs (Intel Xeon).", "r²SCAN+rVV10 single point (28 atoms, 120 k-points, spin-polarised): 2.6 min on 16 vCPUs (Intel Xeon).", "Together these used 80 vCPU-minutes."]}}